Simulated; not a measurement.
{"formula": "Ag3NpF8", "space_group": "I4/mmm", "property": "Mössbauer parameters", "of": {"nucleus": "237Np"}, "method": {"name": "r²SCAN", "program": "dft", "known_error": "In our tests its isomer shifts missed 6 measured ones by 6 mm/s on average, of a range of 92."}, "notes": ["The parameters are for atoms at rest. They are calculated with harder PAW data than usual. Velocities are for the γ ray of 59.54 keV. They are calculated without the U, on the structure and in the magnetic order that r²SCAN+U gave. The coupling is eQVzz, for the ground level's tabulated quadrupole moment Q of +3886 mb (Stone, IAEA, INDC(NDS)-0833, 2021).", "The isomer shift is against NpAl₂, from the density at the nucleus by a straight line that is fitted to the measured shifts of 6 sites. So few sites, of which only one is in a metal, make the known error itself unsure. The one of Np(VI) was missed by 16 mm/s when it was left out of the fit. We haven't compared this nucleus's calculated couplings with measured ones.", "Spin–orbit coupling is left out, which can move the gradients at and beside Np. In our tests it moved some heavy elements' by next to nothing, and Bi's in Bi₂Se₃ by over half.", "The gradients are those of the magnetic state, whose order, uneven filling of the orbitals or slight distortion can give a site a gradient or an asymmetry that the structure's symmetry forbids.", "The remaining notes are on the crystal's structure and ground state.", "The ground state's moments on neptunium are the spins alone, without the orbital moments that spin–orbit coupling brings. The real moments on neptunium, and their order, may be quite different, or they may vanish.", "r²SCAN+U can choose the wrong magnetic order, or give one to a crystal that really has none."], "caution": "The crystal's structure or ground state is in some doubt; see the notes after the results.", "values": {"sites": {"Np": {"isomer_shift_mm_per_s": -14, "quadrupole_coupling_mm_per_s": null}}}, "structure": {"cell": {"a": 5.568, "c": 11.142}, "sites": [["Ag", "2a", 0, 0, 0], ["Ag", "4d", 0, 0.5, 0.25], ["Np", "2b", 0, 0, 0.5], ["F", "16m", 0.2345, 0.2345, 0.3833]], "relaxed_in": "r²SCAN+U (U = 1 eV on Np)", "starting_structure": "a calculated one, made by putting other elements into a structure from the Materials Project or the Crystallography Open Database and relaxing it with the learned potential PET-OMat"}, "ground_state": {"method": "r²SCAN+U", "program": "dft", "energy_above_hull_meV_per_atom": 5, "magnetic_order": "ferromagnetic"}, "notes_on_the_results": {"notes": ["At Np the calculation gives a quadrupole coupling eQVzz of +0.58 mm/s, from Vzz = +0.30 along c and η = 0, with Vzz in 10²¹ V/m².", "No quadrupole coupling is given as a value, since the f shell may be partly filled, and this calculation can't be relied on for which of its orbitals are filled.", "No hyperfine field is given, since at Np it usually comes mostly from the 5f electrons' orbital moment, which needs spin–orbit coupling.", "The remaining notes are on the crystal's structure and ground state.", "The electrons with a U may settle in several states, and this is the lowest that a search found in this cell.", "The ground state's Fermi level lies about 0.1 eV below a gap of about 1.8 eV, with 1 hole between them for every 12 atoms.", "The crystal comes out as a metal with its U, which suits insulators: a U favours moments, and an order of charges or orbitals that would open a gap can be missed."]}, "run_times": {"this_property": ["r²SCAN single point (12 atoms, 75 k-points, spin-polarised): 44 s on 4 vCPUs (Intel Xeon).", "r²SCAN single point (12 atoms, 600 k-points, spin-polarised): 25 s on 16 vCPUs (Intel Xeon).", "r²SCAN single point with electric field gradients, 2 runs (12 atoms, spin-polarised, 800 eV cutoff): 74 s (600 k-points) and 2.2 min (1,024 k-points) on 16 vCPUs (Intel Xeon).", "Together these used 64 vCPU-minutes."]}}